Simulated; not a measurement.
{"material": "monolayer MoSSe (Se side down) on Pt(110)", "family": "contacts to monolayer semiconductors", "design": {"channel": "Se-down-MoSSe", "contact": "Pt", "face": "(110)"}, "system": "monolayer MoSSe (Se side down) on Pt(110)", "channel": "MoSSe (Se side down)", "contact": "Pt", "contact_structure": "fcc", "contact_face": "(110)", "method": "One unstrained sheet on a slab of the contact, relaxed in r²SCAN+rVV10 by our DFT code, with 0.1 eV of Gaussian smearing, from a structure that the learned potential PET-MAD had chosen and relaxed. The Fermi level and the electrostatic potential are from r²SCAN+rVV10 single points in our DFT code. The work of separation is from r²SCAN+rVV10 single points on the whole and its two parts, in our DFT code. The free sheet's HSE06 band edges, from our DFT code, with corrections for spin–orbit coupling and the k-mesh from r²SCAN+rVV10 in VASP 6.6.1 (our patched build), are placed by the electrostatic potential at the sheet's innermost atoms. The values are the cells' weighted mean. The sheet can shift the work function even of this contact's underside, so that is taken from a single point on each bare slab, with the contact's atoms left in place, in r²SCAN+rVV10 in our DFT code. The change in the vacuum level is counted from that bare underside too, so it includes any change that the sheet makes by moving the contact's top atoms.", "check_against_measurements": {"summary": "Against published spectra of 18 monolayers on clean conductors (such as those of Bruix et al.), hole barriers were 0.20 eV off (root mean square, and 0.64 at worst), and the change from one channel to another 0.13 eV off, while three monolayer transistors' electron barriers (Xing et al. and Liu et al.) were 0.16 to 0.63 eV under the calculated ones. The change from one contact to another is much less sure: in those spectra it was 0.23 eV off, no better than predicting no change (0.20), and in devices, mostly of thicker flakes that were calculated as one sheet, it was 0.34 eV off against 0.42, a gain that rests on one laboratory's series, with only 5 of 14 large calculated changes measured at half their size or more. One more measured contact gave no result, as its relaxation didn't settle. A later comparison, with one spectrum each of MoSSe, WSSe, PtTe₂, phosphorene, arsenene and PbI₂ (such as that of Sakano et al.), was worse: their hole barriers were 0.38 eV off (0.73 for phosphorene), and a change of channel 0.41 eV, against 0.73 for predicting none. Beyond those, only the dichalcogenides of Mo and W, PtSe₂, InSe and GaSe were compared. The other properties, the metallic compounds and most of the other contacts weren't.", "properties": {"electron barrier": {"bar": "missed, with an error of 0.23 eV in a change of contact in spectra, against 0.20 for predicting no change, though it met the bar in devices and, over all the spectra, for a change of channel", "least_change_taken_as_resolved": "0.45 eV"}, "hole barrier": {"bar": "missed, with an error of 0.23 eV in a change of contact in spectra, against 0.20 for predicting no change, though it met the bar in devices and, over all the spectra, for a change of channel", "least_change_taken_as_resolved": "0.45 eV"}}, "failed": {"a barrier's change between two contacts, against spectra": "an error in a change of 0.23 eV, against a bar of 0.40 and 0.20 for predicting no change, though it beat that against devices"}}, "limits": "This is an ideal, clean and static contact to an undoped sheet, unlike a metal that is evaporated straight onto one. The free sheet's edges are moved rigidly, which leaves out the contact's screening of the gap and the mixing of their states. Barriers read from transistors can be far lower. Only pure Fe, Co and Ni have spin, and no charge density wave is looked for, though a contact's free top layer can relax into one. A thin slab's work function and the change in its vacuum level swing with its thickness, and the sheet can settle differently on each slab. Here the two slabs' changes are 0.17 eV apart (3.2% of the work function).", "notes": ["its edges are moved with the potential at its middle, so once carriers enter a band that lies on one side, the barriers can be off by about 0.3 eV"], "caution": "Some of these results are doubtful; see the notes after them.", "definitions": "The electron barrier is the sheet's conduction edge less the Fermi level, and the hole barrier the Fermi level less its valence edge. The spacing is between the two facing planes of atoms. The work of separation parts the two without letting either relax.", "free_sheet": {"structure": "Janus 2H", "lattice_A": [3.237, 3.237], "ionisation_energy_eV": 5.588, "electron_affinity_eV": 3.641}, "values": {"electron_barrier_eV": 1.109, "hole_barrier_eV": 0.838, "work_function_of_slab_underside_eV": 5.4, "vacuum_level_change_on_adding_sheet_eV": 0.034, "rigid_work_of_separation_J_per_m2": 1.427, "spacing_between_outer_planes_A": 2.318}, "cells": [{"contact_thickness": "6 planes", "contact_strains": [0.01, -0.0104], "area_A2": 108.87, "weight": 0.5, "values": {"electron_barrier_eV": 1.106, "hole_barrier_eV": 0.841, "work_function_of_slab_underside_eV": 5.476, "vacuum_level_change_on_adding_sheet_eV": -0.052, "rigid_work_of_separation_J_per_m2": 1.483, "spacing_between_outer_planes_A": 2.297}, "largest_force_eV_per_A": 0.032, "structure_from_learned_potential": {"cell_A": [[-9.71, 0.0, 0.0], [3.237, -11.212, 0.0], [0.0, 0.0, 26.501]], "symbols": ["Mo", "S", "Se", "Mo", "S", "Se", "Mo", "S", "Se", "Mo", "S", "Se", "Mo", "S", "Se", "Mo", "S", "Se", "Mo", "S", "Se", "Mo", "S", "Se", "Mo", "S", "Se", "Mo", "S", "Se", "Mo", "S", "Se", "Mo", "S", "Se", "Pt", "Pt", "Pt", "Pt", "Pt", "Pt", "Pt", "Pt", "Pt", "Pt", "Pt", "Pt", "Pt", "Pt", "Pt", "Pt", "Pt", "Pt", "Pt", "Pt", "Pt", "Pt", "Pt", "Pt", "Pt", "Pt", "Pt", "Pt", "Pt", "Pt", "Pt", "Pt", "Pt", "Pt", "Pt", "Pt", "Pt", "Pt", "Pt", "Pt", "Pt", "Pt", "Pt", "Pt", "Pt", "Pt", "Pt", "Pt", "Pt", "Pt", "Pt", "Pt", "Pt", "Pt", "Pt", "Pt", "Pt", "Pt", "Pt", "Pt"], "positions_A": [[-10.528, -11.422, 17.919], [-10.52, -9.562, 19.478], [-10.533, -9.546, 16.25], [-12.14, -8.613, 17.954], [-12.149, -6.743, 19.501], [-12.141, -6.745, 16.282], [-13.759, -5.81, 17.951], [-13.789, -3.92, 19.46], [-13.755, -3.946, 16.233], [-7.307, -11.432, 17.857], [-7.279, -9.58, 19.404], [-7.337, -9.513, 16.191], [-8.925, -8.606, 17.936], [-8.888, -6.737, 19.459], [-8.967, -6.743, 16.236], [-10.539, -5.806, 17.957], [-10.499, -3.91, 19.445], [-10.586, -3.986, 16.222], [-12.155, -3.01, 17.932], [-12.126, -1.127, 19.44], [-12.195, -1.198, 16.2], [-4.054, -11.407, 17.839], [-4.085, -9.572, 19.42], [-4.009, -9.499, 16.201], [-5.671, -8.616, 17.871], [-5.693, -6.768, 19.434], [-5.617, -6.742, 16.215], [-7.284, -5.831, 17.88], [-7.302, -3.939, 19.381], [-7.238, -3.969, 16.178], [-8.916, -3.014, 17.843], [-8.912, -1.147, 19.354], [-8.884, -1.124, 16.085], [-5.664, -2.99, 17.882], [-5.706, -1.128, 19.414], [-5.645, -1.09, 16.173], [-8.096, -2.2, 13.857], [-4.921, -0.042, 13.924], [-6.551, -4.431, 13.846], [-3.189, -2.181, 13.934], [0.059, -0.026, 13.861], [-4.949, -6.707, 13.852], [-1.556, -4.454, 13.894], [-3.325, -9.004, 13.873], [0.078, -6.76, 13.87], [1.698, -9.033, 13.856], [-0.816, -2.233, 12.529], [-4.03, -11.22, 12.504], [0.797, -4.474, 12.527], [-5.637, -2.242, 12.549], [-2.442, -0.004, 12.551], [-7.292, -6.727, 12.522], [-4.022, -4.464, 12.6], [-5.664, -8.977, 12.512], [-2.428, -6.727, 12.602], [-0.829, -8.992, 12.599], [-3.237, -2.242, 11.161], [0.0, 0.0, 11.161], [-1.618, -4.485, 11.161], [-8.092, -2.242, 11.161], [-4.855, 0.0, 11.161], [0.0, -6.727, 11.161], [-6.473, -4.485, 11.161], [1.618, -8.97, 11.161], [-4.855, -6.727, 11.161], [-3.237, -8.97, 11.161], [-5.664, -2.242, 9.696], [-2.428, 0.0, 9.696], [-4.046, -4.485, 9.696], [-0.809, -2.242, 9.696], [-7.282, 0.0, 9.696], [-2.428, -6.727, 9.696], [0.809, -4.485, 9.696], [-0.809, -8.97, 9.696], [-7.282, -6.727, 9.696], [-5.664, -8.97, 9.696], [-8.092, -2.242, 8.209], [-1.618, -11.212, 8.209], [-6.473, -4.485, 8.209], [-3.237, -2.242, 8.209], [0.0, 0.0, 8.209], [-4.855, -6.727, 8.209], [-1.618, -4.485, 8.209], [-3.237, -8.97, 8.209], [0.0, -6.727, 8.209], [1.618, -8.97, 8.209], [-0.809, -2.242, 7.0], [-7.282, 0.0, 7.0], [0.809, -4.485, 7.0], [-5.664, -2.242, 7.0], [-2.428, 0.0, 7.0], [-7.282, -6.727, 7.0], [-4.046, -4.485, 7.0], [-5.664, -8.97, 7.0], [-2.428, -6.727, 7.0], [-0.809, -8.97, 7.0]]}, "structure_after_dft": {"cell_A": [[-9.71, 0.0, 0.0], [3.237, -11.212, 0.0], [0.0, 0.0, 26.501]], "symbols": ["Mo", "S", "Se", "Mo", "S", "Se", "Mo", "S", "Se", "Mo", "S", "Se", "Mo", "S", "Se", "Mo", "S", "Se", "Mo", "S", "Se", "Mo", "S", "Se", "Mo", "S", "Se", "Mo", "S", "Se", "Mo", "S", "Se", "Mo", "S", "Se", "Pt", "Pt", "Pt", "Pt", "Pt", "Pt", "Pt", "Pt", "Pt", "Pt", "Pt", "Pt", "Pt", "Pt", "Pt", "Pt", "Pt", "Pt", "Pt", "Pt", "Pt", "Pt", "Pt", "Pt", "Pt", "Pt", "Pt", "Pt", "Pt", "Pt", "Pt", "Pt", "Pt", "Pt", "Pt", "Pt", "Pt", "Pt", "Pt", "Pt", "Pt", "Pt", "Pt", "Pt", "Pt", "Pt", "Pt", "Pt", "Pt", "Pt", "Pt", "Pt", "Pt", "Pt", "Pt", "Pt", "Pt", "Pt", "Pt", "Pt"], "positions_A": [[-10.521, -11.419, 17.874], [-10.519, -9.566, 19.429], [-10.528, -9.545, 16.201], [-12.13, -8.611, 17.912], [-12.148, -6.748, 19.456], [-12.13, -6.738, 16.233], [-13.747, -5.809, 17.911], [-13.782, -3.924, 19.415], [-13.738, -3.942, 16.187], [-7.301, -11.43, 17.804], [-7.274, -9.576, 19.344], [-7.352, -9.503, 16.14], [-8.929, -8.605, 17.896], [-8.88, -6.732, 19.402], [-8.985, -6.74, 16.189], [-10.541, -5.806, 17.923], [-10.488, -3.906, 19.385], [-10.593, -3.994, 16.172], [-12.153, -3.011, 17.894], [-12.12, -1.126, 19.38], [-12.19, -1.203, 16.142], [-4.046, -11.412, 17.784], [-4.077, -9.578, 19.354], [-3.994, -9.492, 16.144], [-5.664, -8.613, 17.822], [-5.684, -6.768, 19.373], [-5.594, -6.742, 16.161], [-7.275, -5.826, 17.832], [-7.293, -3.941, 19.326], [-7.214, -3.983, 16.119], [-8.899, -3.018, 17.789], [-8.902, -1.15, 19.288], [-8.887, -1.131, 16.03], [-5.653, -3.0, 17.841], [-5.698, -1.132, 19.35], [-5.63, -1.092, 16.112], [-8.11, -2.201, 13.834], [-4.906, -0.021, 13.904], [-6.547, -4.431, 13.812], [-3.204, -2.208, 13.918], [0.041, -0.03, 13.846], [-4.94, -6.699, 13.825], [-1.573, -4.471, 13.879], [-3.314, -8.983, 13.857], [0.058, -6.758, 13.849], [1.682, -9.026, 13.834], [-0.826, -2.232, 12.533], [-4.035, -11.215, 12.514], [0.791, -4.475, 12.535], [-5.645, -2.228, 12.554], [-2.448, -0.004, 12.557], [-7.294, -6.734, 12.531], [-4.027, -4.456, 12.604], [-5.664, -8.984, 12.526], [-2.434, -6.727, 12.606], [-0.834, -8.992, 12.604], [-3.237, -2.242, 11.137], [0.0, 0.0, 11.137], [-1.618, -4.485, 11.137], [-8.092, -2.242, 11.137], [-4.855, 0.0, 11.137], [0.0, -6.727, 11.137], [-6.473, -4.485, 11.137], [1.618, -8.97, 11.137], [-4.855, -6.727, 11.137], [-3.237, -8.97, 11.137], [-5.664, -2.242, 9.762], [-2.428, 0.0, 9.762], [-4.046, -4.485, 9.762], [-0.809, -2.242, 9.762], [-7.282, 0.0, 9.762], [-2.428, -6.727, 9.762], [0.809, -4.485, 9.762], [-0.809, -8.97, 9.762], [-7.282, -6.727, 9.762], [-5.664, -8.97, 9.762], [-8.092, -2.242, 8.258], [-1.618, -11.212, 8.258], [-6.473, -4.485, 8.258], [-3.237, -2.242, 8.258], [0.0, 0.0, 8.258], [-4.855, -6.727, 8.258], [-1.618, -4.485, 8.258], [-3.237, -8.97, 8.258], [0.0, -6.727, 8.258], [1.618, -8.97, 8.258], [-0.809, -2.242, 7.087], [-7.282, 0.0, 7.087], [0.809, -4.485, 7.087], [-5.664, -2.242, 7.087], [-2.428, 0.0, 7.087], [-7.282, -6.727, 7.087], [-4.046, -4.485, 7.087], [-5.664, -8.97, 7.087], [-2.428, -6.727, 7.087], [-0.809, -8.97, 7.087]]}}, {"contact_thickness": "7 planes", "contact_strains": [0.01, -0.0104], "area_A2": 108.87, "weight": 0.5, "values": {"electron_barrier_eV": 1.112, "hole_barrier_eV": 0.835, "work_function_of_slab_underside_eV": 5.323, "vacuum_level_change_on_adding_sheet_eV": 0.12, "rigid_work_of_separation_J_per_m2": 1.372, "spacing_between_outer_planes_A": 2.339}, "largest_force_eV_per_A": 0.023, "structure_from_learned_potential": {"cell_A": [[-9.71, 0.0, 0.0], [3.237, -11.212, 0.0], [0.0, 0.0, 27.902]], "symbols": ["Mo", "S", "Se", "Mo", "S", "Se", "Mo", "S", "Se", "Mo", "S", "Se", "Mo", "S", "Se", "Mo", "S", "Se", "Mo", "S", "Se", "Mo", "S", "Se", "Mo", "S", "Se", "Mo", "S", "Se", "Mo", "S", "Se", "Mo", "S", "Se", "Pt", "Pt", "Pt", "Pt", "Pt", "Pt", "Pt", "Pt", "Pt", "Pt", "Pt", "Pt", "Pt", "Pt", "Pt", "Pt", "Pt", "Pt", "Pt", "Pt", "Pt", "Pt", "Pt", "Pt", "Pt", "Pt", "Pt", "Pt", "Pt", "Pt", "Pt", "Pt", "Pt", "Pt", "Pt", "Pt", "Pt", "Pt", "Pt", "Pt", "Pt", "Pt", "Pt", "Pt", "Pt", "Pt", "Pt", "Pt", "Pt", "Pt", "Pt", "Pt", "Pt", "Pt", "Pt", "Pt", "Pt", "Pt", "Pt", "Pt", "Pt", "Pt", "Pt", "Pt", "Pt", "Pt", "Pt", "Pt", "Pt", "Pt"], "positions_A": [[-10.531, -11.426, 19.323], [-10.523, -9.565, 20.88], [-10.536, -9.552, 17.653], [-12.143, -8.618, 19.356], [-12.151, -6.748, 20.902], [-12.144, -6.749, 17.684], [-13.762, -5.814, 19.354], [-13.79, -3.925, 20.863], [-13.759, -3.95, 17.638], [-7.308, -11.434, 19.264], [-7.282, -9.581, 20.81], [-7.337, -9.518, 17.594], [-8.926, -8.61, 19.338], [-8.891, -6.742, 20.861], [-8.967, -6.746, 17.638], [-10.54, -5.81, 19.359], [-10.503, -3.915, 20.849], [-10.585, -3.986, 17.626], [-12.156, -3.013, 19.335], [-12.129, -1.13, 20.844], [-12.194, -1.198, 17.605], [-4.057, -11.412, 19.246], [-4.087, -9.575, 20.824], [-4.015, -9.506, 17.604], [-5.674, -8.62, 19.276], [-5.695, -6.771, 20.837], [-5.622, -6.746, 17.618], [-7.287, -5.834, 19.285], [-7.305, -3.944, 20.788], [-7.245, -3.971, 17.582], [-8.917, -3.017, 19.25], [-8.914, -1.151, 20.763], [-8.891, -1.129, 17.5], [-5.668, -2.995, 19.288], [-5.708, -1.133, 20.82], [-5.65, -1.098, 17.58], [-8.095, -2.207, 15.233], [-4.9, -0.027, 15.31], [-6.539, -4.437, 15.23], [-3.204, -2.198, 15.321], [0.053, -0.024, 15.236], [-4.932, -6.707, 15.239], [-1.569, -4.465, 15.284], [-3.305, -8.994, 15.262], [0.066, -6.76, 15.257], [1.691, -9.028, 15.239], [-0.82, -2.239, 13.961], [-4.024, -11.218, 13.939], [0.795, -4.478, 13.958], [-5.634, -2.238, 13.98], [-2.44, -0.01, 13.982], [-7.291, -6.728, 13.952], [-4.023, -4.464, 14.021], [-5.658, -8.976, 13.942], [-2.426, -6.727, 14.022], [-0.824, -8.993, 14.018], [-3.237, -2.242, 12.535], [0.0, 0.0, 12.535], [-1.618, -4.485, 12.535], [-8.092, -2.242, 12.535], [-4.855, 0.0, 12.535], [0.0, -6.727, 12.535], [-6.473, -4.485, 12.535], [1.618, -8.97, 12.535], [-4.855, -6.727, 12.535], [-3.237, -8.97, 12.535], [-5.664, -2.242, 11.11], [-2.428, 0.0, 11.11], [-4.046, -4.485, 11.11], [-0.809, -2.242, 11.11], [-7.282, 0.0, 11.11], [-2.428, -6.727, 11.11], [0.809, -4.485, 11.11], [-0.809, -8.97, 11.11], [-7.282, -6.727, 11.11], [-5.664, -8.97, 11.11], [-8.092, -2.242, 9.714], [-1.618, -11.212, 9.714], [-6.473, -4.485, 9.714], [-3.237, -2.242, 9.714], [0.0, 0.0, 9.714], [-4.855, -6.727, 9.714], [-1.618, -4.485, 9.714], [-3.237, -8.97, 9.714], [0.0, -6.727, 9.714], [1.618, -8.97, 9.714], [-0.809, -2.242, 8.19], [-7.282, 0.0, 8.19], [0.809, -4.485, 8.19], [-5.664, -2.242, 8.19], [-2.428, 0.0, 8.19], [-7.282, -6.727, 8.19], [-4.046, -4.485, 8.19], [-5.664, -8.97, 8.19], [-2.428, -6.727, 8.19], [-0.809, -8.97, 8.19], [-3.237, -2.242, 7.0], [0.0, 0.0, 7.0], [-1.618, -4.485, 7.0], [-8.092, -2.242, 7.0], [-4.855, 0.0, 7.0], [0.0, -6.727, 7.0], [-6.473, -4.485, 7.0], [1.618, -8.97, 7.0], [-4.855, -6.727, 7.0], [-3.237, -8.97, 7.0]]}, "structure_after_dft": {"cell_A": [[-9.71, 0.0, 0.0], [3.237, -11.212, 0.0], [0.0, 0.0, 27.902]], "symbols": ["Mo", "S", "Se", "Mo", "S", "Se", "Mo", "S", "Se", "Mo", "S", "Se", "Mo", "S", "Se", "Mo", "S", "Se", "Mo", "S", "Se", "Mo", "S", "Se", "Mo", "S", "Se", "Mo", "S", "Se", "Mo", "S", "Se", "Mo", "S", "Se", "Pt", "Pt", "Pt", "Pt", "Pt", "Pt", "Pt", "Pt", "Pt", "Pt", "Pt", "Pt", "Pt", "Pt", "Pt", "Pt", "Pt", "Pt", "Pt", "Pt", "Pt", "Pt", "Pt", "Pt", "Pt", "Pt", "Pt", "Pt", "Pt", "Pt", "Pt", "Pt", "Pt", "Pt", "Pt", "Pt", "Pt", "Pt", "Pt", "Pt", "Pt", "Pt", "Pt", "Pt", "Pt", "Pt", "Pt", "Pt", "Pt", "Pt", "Pt", "Pt", "Pt", "Pt", "Pt", "Pt", "Pt", "Pt", "Pt", "Pt", "Pt", "Pt", "Pt", "Pt", "Pt", "Pt", "Pt", "Pt", "Pt", "Pt"], "positions_A": [[-10.528, -11.42, 19.282], [-10.526, -9.567, 20.837], [-10.535, -9.547, 17.609], [-12.138, -8.614, 19.319], [-12.154, -6.751, 20.862], [-12.138, -6.741, 17.64], [-13.755, -5.812, 19.319], [-13.786, -3.927, 20.822], [-13.747, -3.946, 17.594], [-7.304, -11.432, 19.214], [-7.28, -9.579, 20.756], [-7.355, -9.506, 17.55], [-8.932, -8.609, 19.304], [-8.887, -6.737, 20.812], [-8.987, -6.743, 17.598], [-10.545, -5.809, 19.332], [-10.496, -3.908, 20.795], [-10.596, -3.994, 17.581], [-12.158, -3.013, 19.301], [-12.126, -1.127, 20.788], [-12.194, -1.198, 17.554], [-4.051, -11.415, 19.2], [-4.081, -9.58, 20.767], [-4.003, -9.5, 17.552], [-5.67, -8.618, 19.234], [-5.689, -6.771, 20.784], [-5.606, -6.745, 17.569], [-7.282, -5.829, 19.244], [-7.299, -3.944, 20.739], [-7.226, -3.985, 17.529], [-8.906, -3.021, 19.2], [-8.908, -1.152, 20.704], [-8.896, -1.136, 17.45], [-5.661, -3.003, 19.252], [-5.702, -1.135, 20.763], [-5.64, -1.101, 17.525], [-8.108, -2.209, 15.189], [-4.904, -0.025, 15.267], [-6.538, -4.439, 15.188], [-3.2, -2.212, 15.284], [0.034, -0.029, 15.196], [-4.938, -6.702, 15.203], [-1.564, -4.47, 15.25], [-3.317, -8.983, 15.23], [0.063, -6.755, 15.222], [1.68, -9.02, 15.205], [-0.827, -2.236, 13.934], [-4.033, -11.215, 13.918], [0.797, -4.478, 13.936], [-5.64, -2.234, 13.953], [-2.452, -0.001, 13.959], [-7.292, -6.733, 13.934], [-4.023, -4.461, 14.002], [-5.666, -8.98, 13.926], [-2.432, -6.727, 14.007], [-0.836, -8.988, 14.003], [-3.237, -2.242, 12.522], [0.0, 0.0, 12.522], [-1.618, -4.485, 12.522], [-8.092, -2.242, 12.522], [-4.855, 0.0, 12.522], [0.0, -6.727, 12.522], [-6.473, -4.485, 12.522], [1.618, -8.97, 12.522], [-4.855, -6.727, 12.522], [-3.237, -8.97, 12.522], [-5.664, -2.242, 11.121], [-2.428, 0.0, 11.121], [-4.046, -4.485, 11.121], [-0.809, -2.242, 11.121], [-7.282, 0.0, 11.121], [-2.428, -6.727, 11.121], [0.809, -4.485, 11.121], [-0.809, -8.97, 11.121], [-7.282, -6.727, 11.121], [-5.664, -8.97, 11.121], [-8.092, -2.242, 9.761], [-1.618, -11.212, 9.761], [-6.473, -4.485, 9.761], [-3.237, -2.242, 9.761], [0.0, 0.0, 9.761], [-4.855, -6.727, 9.761], [-1.618, -4.485, 9.761], [-3.237, -8.97, 9.761], [0.0, -6.727, 9.761], [1.618, -8.97, 9.761], [-0.809, -2.242, 8.256], [-7.282, 0.0, 8.256], [0.809, -4.485, 8.256], [-5.664, -2.242, 8.256], [-2.428, 0.0, 8.256], [-7.282, -6.727, 8.256], [-4.046, -4.485, 8.256], [-5.664, -8.97, 8.256], [-2.428, -6.727, 8.256], [-0.809, -8.97, 8.256], [-3.237, -2.242, 7.075], [0.0, 0.0, 7.075], [-1.618, -4.485, 7.075], [-8.092, -2.242, 7.075], [-4.855, 0.0, 7.075], [0.0, -6.727, 7.075], [-6.473, -4.485, 7.075], [1.618, -8.97, 7.075], [-4.855, -6.727, 7.075], [-3.237, -8.97, 7.075]]}}], "notes_on_the_results": {"notes": ["the sheet is polar, so its ionisation energy and affinity are those of the side that faces the contact; on the free sheet's far side the vacuum level differs from that side's by +0.74 eV, in r²SCAN+rVV10", "the sheet is chemically bound, by over 1 J/m², so mixed states may lie in its gap, and the barriers only say where the free sheet's edges would lie"]}, "run_times": ["starting structure from the learned potential PET-MAD, 2 runs (96 to 106 atoms): 60 to 68 s each on 16 vCPUs (AMD EPYC).", "r²SCAN+rVV10 relaxation in our DFT code, 2 runs (96 to 106 atoms): 429 to 982 s each on 60 vCPUs (AMD EPYC).", "r²SCAN+rVV10 single point in our DFT code, 2 runs (96 to 106 atoms): 163 to 190 s each on 60 vCPUs (AMD EPYC).", "r²SCAN+rVV10 single points on the whole and its two parts in our DFT code, 2 runs (96 to 106 atoms): 161 to 216 s each on 60 vCPUs (Intel Xeon).", "single point in r²SCAN+rVV10, in our DFT code, 2 runs (60 to 70 atoms): 132 to 443 s each on 16 vCPUs (AMD EPYC, Intel Xeon)."]}